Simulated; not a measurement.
{"formula": "Ca4Ag2O", "space_group": "I4/mmm", "property": "orbital make-up of the electronic states", "method": {"name": "r²SCAN, with Löwdin's projections of the states", "program": "our DFT code", "known_error": "In our tests on 61 crystals, our DFT code and VASP agreed within 0.05 eV on a centre and 1 point on a share nine times in ten, but another choice of orbitals often changes a share by 10 to 60% of itself, and typically moves a centre by 0.1 eV, or by 0.3 for an early metal's d and 0.7 for a metal's p."}, "notes": ["Our DFT code projects the states on free atoms' orbitals, made orthogonal by Löwdin's method, and our own script averages over energy, so counts and shares are approximate.", "A shell's centre is the mean energy of the middle 80% of its filled states, over all its element's atoms, and its marks are the means around their 10% and 90% points. Its count includes its share of the bonds, so a formally empty shell has one too.", "What a shell has below the lowest energy that is counted, as in the 2s bands of N, O and F, is left out, so its count can be short.", "Energies are from the Fermi level, and states are counted down to −12 eV. A shell may have gaps between its marks, so its centre is a mean and needn't be a level. Weight in a distant band can pull a mark far out, and the centre too.", "Densities of states are of both spins, and are converged to about 5%, except beside narrow peaks and in dips. Those at the Fermi level are averaged over about 0.1 eV, so beside a steep edge they take in its tail.", "The empty d shell of Ca is projected on for the shares, and not for the counts.", "The d shell of Ca is wide enough to take in part of the neighbours' states, so its weight at the Fermi level can be too high."], "caution": "Some of these results are doubtful; see the notes after them.", "structure": {"cell": {"a": 4.652, "c": 15.841}, "sites": [["Ca", "4c", 0, 0.5, 0], ["Ca", "4e", 0, 0, 0.1712], ["Ag", "4e", 0, 0, 0.3626], ["O", "2a", 0, 0, 0]], "relaxed_in": "r²SCAN", "starting_structure": "a calculated one from the Alexandria database"}, "values": {"filled_shells": {"Ag 4d": {"electrons_per_atom": 9.9, "centre_eV": -5.26, "lower_mark_eV": -5.4, "upper_mark_eV": -5.1}, "O 2p": {"electrons_per_atom": 5.4, "centre_eV": -4.75, "lower_mark_eV": -5.4, "upper_mark_eV": -3.9}}, "states_at_the_fermi_level_per_eV_per_atom": 0.29, "mean_states_per_eV_per_atom_in_ranges_from_the_fermi_level": {"−1.5 to 0 eV": 0.35, "−0.3 to 0 eV": 0.26, "0 to 0.3 eV": 0.59, "0 to 1.5 eV": 0.7}, "shares_at_the_fermi_level_percent": {"Ca 3d": 53, "O 2p": 2, "Ag 4d": 1, "the rest": 44}, "states_at_the_fermi_level_per_eV_per_atom_of_its_element": {"Ca 3d": 0.27, "Ag 4d": 0.014, "O 2p": 0.031}}, "ground_state": {"method": "r²SCAN", "program": "our DFT code", "energy_above_hull_meV_per_atom": 97, "magnetic_order": "none"}, "notes_on_the_results": {"notes": ["Within 1.5 eV of the Fermi level the density of states, per eV and atom and averaged over about 0.1 eV, is highest (0.87) at +1.15 eV. It stays above half of that from +0.08 to +1.48 eV. Within 1.5 eV of the Fermi level it is lowest (0.18) at the lower end of that range.", "The rest of the states lies in shells that aren't named, such as most elements' outer s, or in no orbital, as between the atoms. At the Fermi level it is so large that the named shells are a poor description. Most metals' empty p shells aren't projected on, so their neighbours' counts and shares take in part of that weight."]}, "run_times": {"this_property": ["Our DFT code, r²SCAN single point with density of states, 2 runs (7 atoms, 8×8×8 k-mesh, 15×15×15 k-mesh for the density of states): 24 to 25 s each on 16 vCPUs (Intel Xeon).", "Of these, the runs added for the analysis of the shells (methods run: r²SCAN) used 6.4 vCPU-minutes.", "Of these, the runs added for the analysis of the Fermi level (methods run: r²SCAN) used 6.7 vCPU-minutes.", "A calculation may also rest on runs that weren't added for it."]}}